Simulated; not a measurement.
{"formula": "Al2TiO5", "space_group": "Cmcm", "property": "surface energy and band edges", "of": {"face": "(0 1 0)", "termination": "2 O, with 2 Al at 0.90 Å beneath it as cut"}, "method": {"name": "r²SCAN on a slab, with HSE06 for the band edges that are marked so", "program": "dft", "known_error": "In our tests on ten faces, ionisation energies were on average 0.4 eV off in HSE06 and 0.8 in r²SCAN, and up to 1.1 and 1.7 too low (MgO), and seven faces' affinities 0.3 and 0.4 eV off on average, and up to 0.9 and 1.2; the surface energy is untested."}, "notes": ["The band edges are the crystal's own, and leave out the face's states in the gap.", "The cut breaks 11.5 Al–O (1.83 Å) bonds per nm², for the two new faces together.", "The slab is bare and stoichiometric. A learned potential (PET-OMat) chose its cut and starting positions, from which r²SCAN relaxed it, with its middle held. A reconstruction may have been missed.", "The remaining notes are on the crystal's structure and ground state.", "In a wide-gap oxide of Ti, V, Nb, Ta, Mo or W, the gap in r²SCAN is typically 0 to 15% below the measured edge of absorption, by our tests."], "structure": {"cell": {"a": 3.592, "b": 9.346, "c": 9.67}, "sites": [["Al", "8f", 0, 0.1405, 0.0557], ["Ti", "4c", 0, 0.8159, 0.25], ["O", "4c", 0, 0.2359, 0.25], ["O", "8f", 0, 0.0445, 0.617], ["O", "8f", 0, 0.3125, 0.5665]], "relaxed_in": "r²SCAN", "starting_structure": "a calculated one from the Materials Project", "slab": {"atoms": 80, "thickness_A": 23.4, "surface_cell": {"a": 3.59, "b": 9.67, "gamma": 90.0}}}, "values": {"surface_energy_J_per_m2": 1.31, "ionisation_energy_eV": 8.3, "electron_affinity_eV": 4.84, "ionisation_energy_hse06_eV": 9.08, "electron_affinity_hse06_eV": 4.33, "gap_at_face_eV": 3.26, "filled_surface_states_above_valence_top_eV": 0.2, "tensile_surface_stress_averaged_over_directions_N_per_m": 1.6, "outer_atoms_move_out_from_slab_middle_A": {"O": 0.02}}, "ground_state": {"method": "r²SCAN", "program": "dft", "energy_above_hull_meV_per_atom": 22, "magnetic_order": "none"}, "run_times": {"this_property": ["The learned potential PET-OMat, first guess at the structure, which DFT may not use (16 atoms): 9 s on 4 vCPUs (Intel Xeon).", "The learned potential PET-OMat, screening and relaxations of candidate slabs, 4 runs: from 49 s (at most 128 atoms, 1 face) to 7.2 min (at most 128 atoms, 14 faces) on 16 vCPUs, summing to 13 min.", "r²SCAN relaxation in a fixed cell, 6 runs (cell with vacuum): from 30 s (48 atoms, 10 k-points, 4 steps) to 5.1 min (144 atoms, 4 k-points, 6 steps) on 16 vCPUs (AMD EPYC), summing to 14 min.", "r²SCAN single point, 7 runs (cell with vacuum): from 10 s (48 atoms, 18 k-points) to 1.7 min (144 atoms, 9 k-points) on 16 vCPUs, summing to 5.0 min.", "r²SCAN single point, 5 runs: from 9 s (16 atoms, 108 k-points) to 53 s (64 atoms, 4 k-points, cell with vacuum) on 4 vCPUs (Intel Xeon), summing to 2.5 min.", "r²SCAN single point with band energies, 3 runs (cell with vacuum): from 2.5 min (80 atoms, 18 k-points, bands at 23 k-points) to 3.3 min (96 atoms, 12 k-points, bands at 23 k-points) on 16 vCPUs, summing to 9.1 min.", "r²SCAN single point with band energies, 2 runs (16 atoms, bands at 1 k-point): 4 s (48 k-points) and 4 s (81 k-points) on 4 vCPUs (AMD EPYC).", "HSE06 single point with band energies (16 atoms, 48 k-points, bands at 3 k-points): 51 s on 16 vCPUs (AMD EPYC).", "HSE06 single point, 3 runs (cell with vacuum): from 4.1 min (48 atoms, 8 k-points) to 99 min (96 atoms, 4 k-points) on 16 vCPUs, summing to 1.8 h.", "Together these used 41 vCPU-hours.", "These runs were for 3 cuts of its faces together."]}}